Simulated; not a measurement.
{"formula": "Rb2Pm2HfTe6", "space_group": "C2/m", "property": "effective masses", "method": {"name": "r²SCAN+rVV10 without spin–orbit coupling or phonons, as the bare bands' conductivity masses, averaged over each edge's carriers at 300 K", "program": "Our DFT code and BoltzTraP2 26.3.1", "known_error": "We have no test with 4f electrons in the core, and in our tests against HSE06 with spin–orbit coupling, r²SCAN's mean masses were 8% off for the electrons of 12 semiconductors and 13% off for the holes of nine, which were mostly too light."}, "notes": ["A carrier's mass is the harmonic mean over directions.", "The distance to the next band is the least at one k-point, among the states within 0.1 eV of the edge.", "Spin–orbit coupling on its heavy atoms can change the masses markedly.", "Real 4f levels, which are left out, can lie within the gap, and then take the place of a band edge.", "Coordinates of k are in the reciprocal axes of the conventional cell.", "The remaining notes are on the crystal's structure and ground state.", "Pm is calculated as trivalent, with its 4f electrons held in the core, so their moment and levels are left out. Its PAW file is pslibrary's, regenerated with an added f projector that was set by agreement with VASP.", "Without spin–orbit coupling, a narrow gap in r²SCAN+rVV10 of a compound of Sb, Te, Hg or Tl can be too wide as well as too narrow.", "With spin–orbit coupling a gap in r²SCAN+rVV10 is usually too narrow, so it needn't be nearer the real one than the gap without.", "The ground state's values with spin–orbit coupling are our DFT code's without it, plus the changes that VASP finds in r²SCAN, since our DFT code can't add it with our PAW files that hold 4f electrons in the core."], "caution": "The crystal's structure or ground state is in some doubt; see the notes after the results.", "values": {"electron_mass_mₑ": 0.62, "electron_masses_by_direction_mₑ": {"along b": 0.34, "normal to the bc plane": 0.75, "along c": 1.8}, "electron_density_of_states_mass_mₑ": 1.1, "effective_density_of_conduction_states_at_300_K_per_cm3": 2.7e+19, "conduction_bottom_at": "zone-boundary point k = (0, 1, 0)", "distance_to_the_next_conduction_band_eV": 0.12, "hole_mass_mₑ": 0.49, "hole_masses_by_direction_mₑ": {"along b": 0.3, "along a": 0.37, "normal to the ab plane": 6.7}, "hole_density_of_states_mass_mₑ": 0.95, "effective_density_of_valence_states_at_300_K_per_cm3": 2.3e+19, "valence_top_at": "Γ", "distance_to_the_next_valence_band_eV": 0.0}, "structure": {"cell": {"a": 7.63, "b": 13.132, "c": 8.997, "beta": 107.45}, "sites": [["Rb", "4g", 0, 0.1742, 0], ["Pm", "4h", 0, 0.3323, 0.5], ["Hf", "2c", 0, 0, 0.5], ["Te", "4i", 0.2411, 0, 0.3009], ["Te", "8j", 0.2285, 0.1539, 0.7016]], "relaxed_in": "r²SCAN+rVV10", "starting_structure": "a calculated one from the Alexandria database"}, "ground_state": {"method": "r²SCAN+rVV10", "program": "our DFT code", "energy_above_hull_meV_per_atom": 38, "magnetic_order_without_4f_moments": "none"}, "notes_on_the_results": {"notes": ["The remaining notes are on the crystal's structure and ground state.", "The ground state's band edges weren't searched for again with spin–orbit coupling, so its gap with that may be too wide."]}, "run_times": {"this_property": ["Our DFT code, r²SCAN+rVV10 single point with band energies, 6 runs (11 atoms, 3×3×3 k-mesh): from 6 s (bands at 42 k-points) to 58 s (bands at 320 k-points) on 16 vCPUs, summing to 2.9 min.", "BoltzTraP2, band interpolation and Boltzmann transport (11 atoms, 5 bands, 790 irreducible k-points): 24 s on 4 vCPUs (AMD EPYC).", "Together these used 47 vCPU-minutes."]}}